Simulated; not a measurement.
{"formula": "Ba3Ir(CN)3", "space_group": "P6_3/m", "property": "point defect", "of": {"defect": "Si on N's site"}, "method": {"name": "DD-RSH-CAM supercell at one k-point, with the atoms held where r²SCAN left them after a search in PBEsol, and corrected for its size", "program": "VASP 6.6.1, with our DFT code for the band gap and the permittivities, and pydefect 0.10.1 for the correction", "known_error": "Four deep acceptors' levels were 0.4 to 1.2 eV deeper than measured."}, "notes": ["Charges from +1 to −1 were calculated, in a supercell of 60 atoms whose images lie 10.9 Å apart. There, at one mean-value k-point, away from Γ, VASP relaxed ten defect structures with PBEsol, and then, with r²SCAN, the best at each charge that the defect held. A relaxation stops, often at its first step in the second functional, once it is predicted to gain under 4 meV more in the first or 8 meV in the second, and that gain is counted. One that runs out of steps may have up to 50 meV left. The size correction (after Kumagai and Oba) uses a static permittivity of 11.6 to 14.3 by axis.", "VASP then ran DD-RSH-CAM on three of the defect's structures and on the perfect cell, with the atoms held. Those are the states that were stable in r²SCAN or might become so, and the hybrid hasn't tested any other charge. The valence-band top is the perfect cell's highest level, moved by r²SCAN's step from its k-point to the true top, and the gap of 1.5 eV is DD-RSH-CAM's by our DFT code. These values leave out spin–orbit coupling, which hardly changes the ground state's gap. DD-RSH-CAM's share of exact exchange falls from 100% at short range to 18% at long range, which is the inverse of the crystal's electronic permittivity, and is half way between at 0.4 Å. Where a band edge is made of d levels whose shell isn't full, DD-RSH-CAM's gap can be far too wide: by 1 to 3 eV in the monoxides from MnO to NiO (Liu et al., 2020, J. Phys.: Condens. Matter 32, 015502). In our tests it is 0.7 eV too wide in TiO₂, whose shell is empty, and in LiCoO₂, whose cobalt has no moment, it is 6.5 eV where HSE06 gives 4.2."], "caution": "Some of these results are doubtful; see the notes after them.", "values": {"stable_charges": null, "transition_levels": null}, "structure": {"cell": {"a": 9.267, "c": 5.793}, "sites": [["Ba", "6h", 0.3757, 0.0715, 0.25], ["Ir", "2c", "1/3", "2/3", 0.25], ["C", "6h", 0.1477, 0.6994, 0.25], ["N", "6h", 0.0303, 0.7262, 0.25]], "relaxed_in": "r²SCAN", "starting_structure": "a calculated one from the Materials Project"}, "ground_state": {"method": "r²SCAN", "program": "our DFT code", "energy_above_hull_meV_per_atom": 0, "magnetic_order": "none"}, "notes_on_the_results": {"notes": ["Its levels in DD-RSH-CAM aren't settled, since at a charge of 0 a carrier has a wide orbital, which in so small a cell gains up to 0.3 eV too much by exchange with itself.", "Counting from the valence-band top, the study from r²SCAN's energies, in HSE06's gap of 1.1 eV, has (0/−1) not settled.", "These further numbers aren't settled. By DD-RSH-CAM's own states, at +1, 0 and −1, (0/−1) lies 0.62 eV above the valence-band top. The energy of so spread a hole depends on the cell. At its one k-point, the perfect crystal's highest filled level lies 0.11 eV below the valence-band top, and the hole gains up to 0.29 eV by exchange with itself.", "The remaining notes are on the crystal's structure and ground state.", "At its size, the gap in r²SCAN is typically 20 to 40% too narrow, by our tests, and can be under half the real one."]}, "run_times": {"this_property": ["Our DFT code, r²SCAN DFPT permittivity and Born charges with their ground state (20 atoms, 96 k-points, further k-points of its own for the field's response): 30 s on 16 vCPUs (AMD EPYC).", "Our DFT code, RPA@r²SCAN dielectric matrix at one q-point with its ground state (20 atoms, 2 k-points, 1,797 empty bands, 150 eV screening cutoff): 74 s on 16 vCPUs (AMD EPYC).", "Our DFT code, DD-RSH-CAM single point (20 atoms, 45 k-points): 2.5 min on 16 vCPUs (AMD EPYC).", "Our DFT code, DD-RSH-CAM's screened stand-in single point with band energies (20 atoms, 45 k-points, bands at 2 k-points): 3.4 min on 16 vCPUs (AMD EPYC).", "Our DFT code, r²SCAN single point (20 atoms, 36 k-points): 18 s on 4 vCPUs (AMD EPYC).", "Our DFT code, HSE06 single point with band energies (20 atoms, 45 k-points, bands at 2 k-points): 2.6 min on 16 vCPUs (AMD EPYC).", "Our DFT code, HSE06 single point (20 atoms, 45 k-points): 1.8 min on 16 vCPUs (AMD EPYC).", "Our DFT code, r²SCAN single point with band energies (20 atoms, 80 k-points, bands at 4 k-points): 19 s on 4 vCPUs (AMD EPYC).", "Our DFT code, r²SCAN DFPT Γ-point phonons, permittivity and Born charges with their ground state (20 atoms, 96 k-points, further k-points of its own for the field's response): 99 s on 16 vCPUs (AMD EPYC).", "pydefect, finite-size charge corrections, 14 runs: 2 to 3 s each on 4 vCPUs (AMD EPYC), summing to 30 s.", "Its runs, timed or not, include those on the perfect crystal, and the semilocal search for the defect's structures."]}}